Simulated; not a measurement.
{"formula": "RuAsTe", "space_group": "P2_1/c", "property": "point defect", "of": {"defect": "F on Te's site"}, "method": {"name": "r²SCAN supercell at one k-point, searched from several starting structures in PBEsol, corrected for its size, and set against HSE06's band edges", "program": "VASP 6.6.1, with our DFT code for the band edges and the permittivity, and pydefect 0.10.1 for the correction"}, "notes": ["Charges from +1 to −1 were calculated, in a supercell of 48 atoms whose images lie 9.5 Å apart. There, at one mean-value k-point, away from Γ, VASP relaxed eleven defect structures with PBEsol, and then, with r²SCAN, the best at each charge that the defect held. A relaxation stops, often at its first step in the second functional, once it is predicted to gain under 4 meV more in the first or 8 meV in the second, and that gain is counted. One that runs out of steps may have up to 50 meV left. The size correction (after Kumagai and Oba) uses a static permittivity of 23 to 28 by axis.", "F₂ is taken as no richer than at 1000 K and 1 bar, and all else is at 0 K."], "caution": "Some of these results are doubtful; see the notes after them.", "values": {"host_band_gap_eV": 1.64, "stable_charges": [1, 0, -1], "further_charges_may_be_stable": true, "transition_levels": [{"charges": "+1/0", "above_valence_band_eV": 1.35, "below_conduction_band_eV": 0.29}, {"charges": "0/-1", "above_valence_band_eV": 1.46, "below_conduction_band_eV": 0.18}], "formation_energy_with_fermi_level_at_valence_band_top_eV": {"+1": 0.96, "0": 2.31, "-1": 3.76}, "formation_energy_with_fermi_level_in_mid_gap_eV": 1.78, "growth_for_these_energies": {"favours_the_defect": "most", "chemical_potentials_from_elements_at_0_K_eV": {"F": -2.8, "Te": -0.75}, "in_equilibrium_with": ["elemental Ru", "solid RuAs₂ from the Materials Project", "solid AsF₃ from the Materials Project"]}, "unpaired_electrons": {"+1": 0, "0": 1, "-1": 0}}, "structure": {"cell": {"a": 6.396, "b": 6.327, "c": 6.439, "beta": 113.39}, "sites": [["Ru", "4e", 0.215, 0.009, 0.2056], ["As", "4e", 0.1462, 0.1436, 0.8309], ["Te", "4e", 0.344, 0.6247, 0.134]], "relaxed_in": "r²SCAN", "starting_structure": "a calculated one from the Materials Project"}, "ground_state": {"method": "r²SCAN", "program": "our DFT code", "energy_above_hull_meV_per_atom": 0, "magnetic_order": "none"}, "notes_on_the_results": {"notes": ["Aligned by the mean electrostatic potential, HSE06's valence-band top lies 0.35 eV below r²SCAN's, and its conduction-band bottom 0.22 eV above r²SCAN's, whose gap is 1.08 eV with the supercell's settings. These values leave out spin–orbit coupling, which narrows the ground state's gap by 0.04 eV. Unless it is said below, a deep level stays put while those edges move, so its depth changes by that edge's shift.", "At a charge of 0 and −1 the electron has a wide orbital made of the band's own states, so that electron's energy is counted from the conduction-band bottom, and moves with it from r²SCAN to HSE06.", "At a charge of +1, it has 2 Ru at 2.32 Å, where Te had 3 Ru at 2.67 to 2.69 Å and 1 As at 2.71 Å (of which 1 Ru is now 3.19 Å away and 1 As is now 3.22 Å away), and lies 0.6 Å off the site. At a charge of 0, with one unpaired electron and 47% of the atoms' spin on one Ru, it has 1 Ru at 2.15 Å, where Te had 3 Ru at 2.67 to 2.69 Å and 1 As at 2.71 Å (of which 2 Ru are now 2.97 to 3.10 Å away and 1 As is now 2.96 Å away), and lies 0.6 Å off the site. At a charge of −1, it has 1 Ru at 2.14 Å, where Te had 3 Ru at 2.67 to 2.69 Å and 1 As at 2.71 Å (of which 2 Ru are now 2.95 to 3.15 Å away and 1 As is now 2.92 Å away), and lies 0.6 Å off the site.", "The following capture's numbers are only for information, and aren't settled, since a carrier has a wide orbital, which so small a cell confines. At a charge of 0 the defect can capture a hole from the valence-band top, which frees 1.35 eV. The atoms then move, by 3.7 amu^½ Å in mass-weighted distance, and give 0.26 eV to phonons, so the emission peaks at 1.09 eV. Of that relaxation, 0.03 eV is the correction for the cell's size, mostly for the ions' polarisation beyond it. The motion and its forces are only those within the cell. By the forces that set off that motion, the phonons' mean energy is 16 meV, and so the Huang–Rhys factor is 16. That makes the band 0.15 eV wide at half its height in the cold, and 0.28 eV at 300 K. The two states' parabolas cross 1.1 eV up, which is the classical barrier to capture without light. Any error in HSE06's gap passes into these energies.", "This method has missed carriers that trap themselves on low-spin Co in its oxides, so it may miss one on Ru here, and a level near a band edge may in truth be deeper. At a charge of −1 the extra electrons spread widely from each of the search's usual starting structures that settled in PBEsol, whose conduction band lies too low. So four distorted starting structures were relaxed again at a k-point where that band lies 0.30 eV higher. None gave a settled structure with those electrons localised in the gap. A DX centre isn't ruled out.", "The charge 0 is stable by only 0.05 eV, which is within this method's error, so it may not be stable at all. Only the nearest neighbours are listed, so longer bonds may be left out.", "The remaining notes are on the crystal's structure and ground state.", "Without spin–orbit coupling, a narrow gap in r²SCAN of a compound of Sb, Te, Hg or Tl can be too wide as well as too narrow."], "on_the_method": {"known_error": "Twenty donors' levels were 0.15 eV from measured ones on average, but the seven deeper than 0.1 eV were 0.4 off and the worst 1.4; formation energies were 0.5 eV off for Schottky and Frenkel pairs, nearly all in halides, and a like calculation of neutral oxygen vacancies was 0.8 eV off."}}, "run_times": {"this_property": ["Our DFT code, r²SCAN single point (12 atoms, 40 k-points): 11 s on 4 vCPUs (Intel Xeon 6975P-C).", "Our DFT code, HSE06 single point with band energies (12 atoms, 72 k-points, bands at 6 k-points): 6.1 min on 16 vCPUs (Intel Xeon).", "Our DFT code, r²SCAN single point with band energies (12 atoms, 80 k-points, bands at 4 k-points): 11 s on 4 vCPUs (Intel Xeon).", "Our DFT code, r²SCAN DFPT Γ-point phonons, permittivity and Born charges with their ground state (12 atoms, 96 k-points, further k-points of its own for the field's response): 6 s on one H100 GPU.", "pydefect, finite-size charge corrections, 12 runs: 2 to 3 s each on 4 vCPUs, summing to 26 s.", "Its runs, timed or not, include those on the perfect crystal, and any on an element, but not those behind its hull of competing phases."]}}